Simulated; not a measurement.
{"formula": "Cu3POSe3", "space_group": "Cm", "property": "electric field gradients and quadrupole couplings", "method": {"name": "r²SCAN", "program": "dft", "known_error": "In our tests on 74 crystals, 83 quadrupole couplings of various elements lay typically 10% from the measured ones, and within 25% four times in five, though small ones can be far off."}, "notes": ["The gradients are for atoms at rest. Vzz is the tensor's principal value of largest size. A coupling is the size of eQVzz/h, for the isotope's tabulated quadrupole moment Q (Stone, IAEA, INDC(NDS)-0833, 2021). A site's number counts its element's sites in the structure's order.", "The remaining notes are on the crystal's structure and ground state.", "r²SCAN binds monovalent Cu in oxides too weakly against divalent Cu and the metal, by about 0.1 eV for each Cu atom in our test against measurement. So it makes Cu₂O unstable against CuO and Cu, though the real one is stable.", "r²SCAN puts Cu's and Ag's filled d levels too high, so such a compound's gap is typically 0.6 to 1.1 eV too narrow, and can close."], "values": {"sites": {"Cu1": {"Vzz_1e21_V_per_m2": 7.34, "asymmetry": 0.03, "Vzz_axis": "at 77° to its shortest bond (to Se)", "isotope": "63Cu", "quadrupole_coupling_size_MHz": 39.1, "highest_NQR_line_MHz": 19.5}, "Cu2": {"Vzz_1e21_V_per_m2": 2.44, "asymmetry": 0.55, "Vzz_axis": "at 61° to its shortest bond (to O)", "isotope": "63Cu", "quadrupole_coupling_size_MHz": 13.0, "highest_NQR_line_MHz": 6.79}, "P": {"Vzz_1e21_V_per_m2": -2.34, "asymmetry": 0.16}, "O": {"Vzz_1e21_V_per_m2": 9.05, "asymmetry": 0.46, "isotope": "17O", "quadrupole_coupling_size_MHz": 5.6, "highest_NQR_line_MHz": 1.62}, "Se1": {"Vzz_1e21_V_per_m2": 37.1, "asymmetry": 0.01}, "Se2": {"Vzz_1e21_V_per_m2": 38.3, "asymmetry": 0.45}}}, "structure": {"cell": {"a": 8.215, "b": 7.454, "c": 6.353, "beta": 129.07}, "sites": [["Cu", "2a", 0, 0, 0], ["Cu", "4b", 0.1694, 0.282, 0.5932], ["P", "2a", 0.6441, 0, 0.1264], ["O", "2a", 0.5835, 0, 0.31], ["Se", "2a", 0.9981, 0, 0.364], ["Se", "4b", 0.0346, 0.264, 0.8372]], "relaxed_in": "r²SCAN", "starting_structure": "a calculated one from the Open Quantum Materials Database"}, "ground_state": {"method": "r²SCAN", "program": "dft", "energy_above_hull_meV_per_atom": 122, "magnetic_order": "none"}, "notes_on_the_results": {"notes": ["By Löwdin's projections, Cu1's d orbitals hold 9.81 electrons, and dxy + dx²−y² − (dxz + dyz)/2 − dz² is −0.03, with z along the axis of Vzz; Cu2's d orbitals hold 9.82 electrons, and dxy + dx²−y² − (dxz + dyz)/2 − dz² is +0.02, with z along the axis of Vzz. These counts move charge from anions to cations, so they compare only between sites with like neighbours, and to about 0.03 electron. A positive imbalance makes Vzz more positive, but uneven p orbitals, which aren't counted, often outweigh it."]}, "run_times": {"this_property": ["r²SCAN single point with electric field gradients (8 atoms, 252 k-points): 31 s on 4 vCPUs (AMD EPYC).", "r²SCAN single point (8 atoms, 252 k-points): 89 s on 4 vCPUs (Intel Xeon).", "Together these used 8.0 vCPU-minutes."]}}